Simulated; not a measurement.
{"formula": "CaO", "space_group": "Fm-3m", "property": "an insulator's quasiparticle gap, as photoemission measures it", "method": {"name": "a repeat of G₀W₀, starting from the crystal as relaxed in r²SCAN", "program": "VASP 6.6.1", "settings": {"start": "r²SCAN"}, "as_run": ["G₀W₀ was repeated only on a coarser k-mesh and with the smaller bases, with no estimate of the repeat's own error. The corrections for finer meshes and for the largest basis are our DFT code's in both results, and are unchecked."], "by_quantity": ["band gap, least direct gap: G₀W₀ from r²SCAN"], "the_first_calculation_in_general": "One step of many-body perturbation theory corrects a starting functional's band edges for screened exchange and correlation. Excitons, phonons and spin–orbit coupling, which usually lower absorption edges, are left out. Started from r²SCAN it averaged 0.1 eV above 24 simple solids' measured gaps, and started from HSE06 0.3, scattering by 0.2. From r²SCAN, shallow filled d levels left gaps too narrow, by 1.4 eV in CuCl and 0.5 in ZnO, probably partly because our basis is incomplete. Our DFT code calculates the quasiparticle levels. Our own scripts extrapolate them in plane waves and k-points, interpolate the corrections onto the crystal's denser bands, and for heavy atoms may estimate spin–orbit coupling from its effect in r²SCAN."}, "notes": ["VASP repeated G₀W₀ from r²SCAN on the ground state's structure, with its own PAW files, on 64 k-points. VASP also repeated the runs that extrapolate the basis, up to a cutoff of 400 eV in the screening, on a coarse mesh. The corrections for finer meshes and higher cutoffs are our DFT code's."], "caution": "Some of these results are doubtful; see the notes after them.", "values": {"band_gap_by_G₀W₀_from_r²SCAN_in_eV": 6.66, "least_direct_gap_by_G₀W₀_from_r²SCAN_in_eV": 7.08, "excess_of_the_least_direct_gap_over_the_band_gap_by_G₀W₀_from_r²SCAN_in_eV": 0.42}, "structure": {"cell": {"a": 4.795}, "sites": [["Ca", "4a", 0, 0, 0], ["O", "4b", 0.5, 0.5, 0.5]], "relaxed_in": "r²SCAN", "starting_structure": "a measured one from the Crystallography Open Database"}, "notes_on_the_results": {"notes": ["Band gap by G₀W₀: 6.66 eV with VASP's runs in place of those of our DFT code, against 6.45 from our DFT code alone. The least direct gap is 7.08 eV, against 6.90.", "G₀W₀ was repeated only on a coarser k-mesh and with the smaller bases, with no estimate of the repeat's own error. The corrections for finer meshes and for the largest basis are our DFT code's in both results, and are unchecked."]}, "run_times": {"this_calculation": ["VASP, G₀W₀@r²SCAN quasiparticle energies with their ground state, 4 runs (2 atoms): from 15 s (16 k-points, 64 bands, 100 eV screening cutoff) to 31 s (16 k-points, 512 bands, 400 eV screening cutoff) on 16 vCPUs (AMD EPYC), summing to 82 s."]}}